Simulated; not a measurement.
{"formula": "C26H20B2Br2N4O4", "space_group": "P-1", "property": "effective masses", "method": {"name": "r²SCAN+rVV10 without spin–orbit coupling or phonons, as the bare bands' conductivity masses, averaged over each edge's carriers at 300 K", "program": "The DFT code and BoltzTraP2 26.3.1"}, "notes": ["A carrier's mass is the harmonic mean over directions.", "The distance to the next band is the least at one k-point, among the states within 0.1 eV of the edge.", "Values are capped at 50 mₑ. A heavier mass is only rough, and the interpolation's noise can make it far too light.", "Coordinates of k are in the reciprocal axes of the conventional cell."], "caution": "The crystal's structure or ground state is in some doubt; see the notes after the results.", "values": {"electron_mass_mₑ": 9.6, "electron_masses_by_direction_mₑ": {"along a": 3.3, "at 10° from [011]": "over 50", "at 7° from [01−1]": "over 50"}, "electron_density_of_states_mass_mₑ": 9.4, "effective_density_of_conduction_states_at_300_K_per_cm3": 7.2e+20, "conduction_bottom_at": "zone-boundary point k = (0.5, −0.5, 0)", "distance_to_the_next_conduction_band_eV": 1.89, "hole_mass_mₑ": 4.3, "hole_masses_by_direction_mₑ": {"at 17° from the normal to the ac plane": 2.3, "at 7° from [10−1]": 5.5, "at 29° from [1−10]": 13}, "hole_density_of_states_mass_mₑ": 4.9, "effective_density_of_valence_states_at_300_K_per_cm3": 2.7e+20, "valence_top_at": "zone-boundary point k = (0.5, 0, −0.5)", "distance_to_the_next_valence_band_eV": 0.07}, "structure": {"cell": {"a": 6.681, "b": 9.455, "c": 10.499, "alpha": 113.14, "beta": 92.11, "gamma": 98.19}, "sites": [["C", "2i", 0.0058, 0.1953, 0.12], ["C", "2i", 0.0512, 0.7324, 0.7473], ["C", "2i", 0.0788, 0.0282, 0.5572], ["C", "2i", 0.0874, 0.7728, 0.3207], ["C", "2i", 0.103, 0.6372, 0.201], ["C", "2i", 0.1367, 0.8418, 0.9929], ["C", "2i", 0.2446, 0.697, 0.7243], ["C", "2i", 0.2474, 0.831, 0.4353], ["C", "2i", 0.2689, 0.5662, 0.1932], ["C", "2i", 0.3331, 0.8072, 0.9756], ["C", "2i", 0.3833, 0.7347, 0.8395], ["C", "2i", 0.4167, 0.7531, 0.4233], ["C", "2i", 0.4273, 0.6255, 0.305], ["H", "2i", 0.0195, 0.4061, 0.8826], ["H", "2i", 0.0932, 0.8989, 0.097], ["H", "2i", 0.1571, 0.1685, 0.1037], ["H", "2i", 0.2829, 0.4634, 0.1014], ["H", "2i", 0.2859, 0.6419, 0.6195], ["H", "2i", 0.2534, 0.1952, 0.8283], ["H", "2i", 0.443, 0.0209, 0.6939], ["H", "2i", 0.4418, 0.4326, 0.7057], ["H", "2i", 0.4656, 0.2009, 0.4901], ["H", "2i", 0.4646, 0.2914, 0.1779], ["B", "2i", 0.4893, 0.8494, 0.1056], ["O", "2i", 0.3424, 0.221, 0.9137], ["O", "2i", 0.4474, 0.9521, 0.2311], ["N", "2i", 0.071, 0.1548, 0.6735], ["N", "2i", 0.2396, 0.9566, 0.5504], ["Br", "2i", 0.146, 0.3225, 0.4078]], "relaxed_in": "r²SCAN+rVV10", "starting_structure": "a measured one from the Crystallography Open Database"}, "ground_state": {"method": "r²SCAN+rVV10", "program": "dft", "energy_above_hull_meV_per_atom": 272, "magnetic_order": "none"}, "notes_on_the_results": {"notes": ["The conduction band comes within 0.02 eV of its bottom at the zone-boundary point k = (0.5, 0, −0.5) too.", "Electrons, whose edge lies at the zone-boundary point k = (0.5, −0.5, 0): 3.28 mₑ along a, 140 at 10° from [011] and 2600 at 7° from [01−1], with a harmonic mean of 9.61. Their band comes within 0.02 eV of that edge at the zone-boundary point k = (0.5, 0, −0.5), where the gap counts as direct. Their density-of-states mass, with all bands and valleys, is 9.41 mₑ. At the edge's own wavevector, the next band lies 2.12 eV higher. Among the states within 0.1 eV of the edge, that vertical distance falls to about 1.89 eV.", "The remaining notes are on the crystal's structure and ground state.", "Its volume ends 8% smaller than in the measured structure from which it began. The calculation leaves out thermal and zero-point expansion.", "In our tests on crystals of molecules, so narrow a gap in r²SCAN+rVV10 was typically 25 to 40% narrower than HSE06's, which may itself be too narrow."], "on_the_method": {"known_error": "We have no test on crystals of molecules or on bands as narrow as its electrons' and holes', whose masses depend strongly on the functional, and whose real carriers often hop as small polarons."}}, "run_times": {"this_property": ["r²SCAN+rVV10 single point with band energies, 5 runs (58 atoms, 24 k-points): from 10 s (bands at 14 k-points) to 48 s (bands at 320 k-points) on 16 vCPUs, summing to 2.8 min.", "BoltzTraP2, band interpolation and Boltzmann transport (58 atoms, 5 bands, 320 irreducible k-points): 3 s on 4 vCPUs (AMD EPYC).", "Together these used 45 vCPU-minutes."]}}